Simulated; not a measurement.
{"formula": "Sc2MgInN", "space_group": "P4/mmm", "property": "optical response and colour of a metal", "method": {"name": "r²SCAN", "program": "dft", "known_error": "In our tests on 21 metals, its reflectance near 633 nm missed the measured one by 4 percentage points in the median, but by 19 to 28 in copper, TiN and AuAl₂, and in an earlier test by 38 in VN."}, "notes": ["The spectrum is that of independent particles, without local fields or spin–orbit coupling. The free electrons' damping isn't calculated, but taken as 0.1 eV. The transitions between bands are smeared by 0.1 eV, and their lifetimes, which would smooth peaks and dips, are left out.", "A reflectance is a flat surface's at normal incidence, and the colour is that of its mirror reflection in daylight. They and ε are means over polarisations. The film is free-standing and has that mean ε, and the sunlight is AM1.5G. The sphere is far smaller than the wavelength, and a value for a range is a mean over photon energy.", "The lowest plasmon is taken as the first energy at which ε₁ rises through zero with an ε₂ under 2, or under 5 if that zero is sharp. The strongest peak of energy loss can lie far higher. Over 8 eV ε₁ often grazes zero, so the plasmon can be many eV wide, and another zero could have counted. Its energy hasn't been tested against measurement."], "structure": {"cell": {"a": 4.453, "c": 4.343}, "sites": [["Sc", "2e", 0, 0.5, 0.5], ["Mg", "1a", 0, 0, 0], ["In", "1c", 0.5, 0.5, 0], ["N", "1b", 0, 0, 0.5]], "relaxed_in": "r²SCAN", "starting_structure": "a calculated one from the Alexandria database"}, "values": {"unscreened_plasma_energy_of_free_electrons_eV": 1.31, "polarisation_of_plasmon_and_onset": "none, as they are those of the mean ε", "lowest_plasmon_eV": 13.32, "interband_onset_eV": null, "reflectance_percent": {"450 nm": 46, "550 nm": 47, "633 nm": 43, "650 nm": 43}, "permittivity_at_633_nm": {"ε1": 9.3, "ε2": 15}, "interband_ε2": {"0.5 eV": 34, "0.75 eV": 21, "1 eV": 16, "1.25 eV": 17, "1.5 eV": 16, "2 eV": 15, "3 eV": 14, "5 eV": 7.2}, "colour_CIELAB": {"L*": 73, "a*": -3, "b*": 0, "C*": 3}, "sunlight_absorbed_by_an_opaque_piece_percent": 54, "daylight_through_a_10_nm_film_percent": 26, "width_of_hyperbolic_range_eV": 0.0, "absorption_of_a_small_sphere_in_water_um2_per_um3": {"400 to 700 nm": 13, "700 to 1350 nm": 5.2}, "mean_interband_ε2_from_800_to_2500_nm": 20}, "ground_state": {"method": "r²SCAN", "program": "dft", "energy_above_hull_meV_per_atom": 65, "magnetic_order": "none"}, "notes_on_the_results": {"notes": ["The free electrons' plasma energy is 1.31 eV (1.3 across c and 1.4 along c). The mean ε₁ first rises through zero at 0.12 eV, but with an ε₂ of 100 that is too damped to count as a plasmon. The lowest zero that is sharp, or has little loss, is the plasmon at 13.32 eV.", "The mean ε₂ of the transitions between bands is already over 1 at 0.3 eV, the lowest energy that is looked at, so no onset is given. A clear window, in which it stays under 1 just above the plasmon, is looked for only where the plasmon lies under 5 eV.", "At 633 nm, depending on the polarisation, it reflects 45% across c and 38% along c, a contrast of 7 points.", "The absorption of a small sphere of it in water has no strong, clear peak between 0.5 and 5 eV, but rises to 66 μm² per μm³ by 5 eV. The sphere's plasmon needs ε₁ near −3.5 and a small ε₂.", "From 3.21 eV to 3.65 eV, ε₁ is negative for one polarisation and positive for another, and that is the widest of several such stretches. But to count as hyperbolic it has to be larger in size than ε₂ in both, and no such range is 0.05 eV wide. Within that stretch it comes nearest at 3.35 eV, where ε is 1.4 + 13i across c and −1.5 + 13i along c."]}, "run_times": {"this_property": ["r²SCAN single point with independent-particle optics (5 atoms, 686 k-points, 63 bands, k·p interpolation between the k-points): 25 s on 4 vCPUs (AMD EPYC)."]}}